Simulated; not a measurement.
{"formula": "CaMg3GeN4", "space_group": "Cm", "property": "point defect", "of": {"defect": "Li on Ca's site"}, "method": {"name": "DD-RSH-CAM supercell at one k-point, with the atoms held where r²SCAN left them after a search in PBEsol, and corrected for its size", "program": "VASP 6.6.1, with our DFT code for the band gap and the permittivities, and pydefect 0.10.1 for the correction", "known_error": "Four deep acceptors' levels were 0.4 to 1.2 eV deeper than measured."}, "notes": ["Charges from +1 to −1 were calculated, in a supercell of 72 atoms whose images lie 10.6 Å apart. There, at one mean-value k-point, away from Γ, VASP relaxed nine defect structures with PBEsol, and then, with r²SCAN, the best at each charge that the defect held. A relaxation stops, often at its first step in the second functional, once it is predicted to gain under 4 meV more in the first or 8 meV in the second, and that gain is counted. One that runs out of steps may have up to 50 meV left. The size correction (after Kumagai and Oba) uses a static permittivity of 10.5 to 15.8 by axis.", "Only the nearest neighbours are listed, so longer bonds may be left out.", "The remaining notes are on the crystal's structure and ground state.", "The gap in r²SCAN is typically 20 to 30% too narrow, by our tests."], "structure": {"cell": {"a": 11.378, "b": 3.296, "c": 8.249, "beta": 131.99}, "sites": [["Ca", "2a", 0, 0, 0], ["Mg", "2a", 0.1413, 0, 0.7886], ["Mg", "2a", 0.3381, 0, 0.5367], ["Mg", "2a", 0.7895, 0, 0.152], ["Ge", "2a", 0.5856, 0, 0.3785], ["N", "2a", 0.1395, 0, 0.5378], ["N", "2a", 0.3815, 0, 0.1127], ["N", "2a", 0.5566, 0, 0.8377], ["N", "2a", 0.7257, 0, 0.333]], "relaxed_in": "r²SCAN", "starting_structure": "a calculated one, made by putting other elements into a structure from the Materials Project or the Crystallography Open Database and relaxing it with the learned potential PET-OMat"}, "values": {"host_band_gap_eV": 2.9, "stable_charges": [0, -1], "further_charges_may_be_stable": true, "transition_levels": [{"charges": "0/-1", "above_valence_band_eV": 0.94, "below_conduction_band_eV": 1.96}]}, "ground_state": {"method": "r²SCAN", "program": "our DFT code", "energy_above_hull_meV_per_atom": 47, "magnetic_order": "none"}, "notes_on_the_results": {"notes": ["VASP then ran DD-RSH-CAM on three of the defect's structures and on the perfect cell, with the atoms held. Those are the states that were stable in r²SCAN or might become so, and the hybrid hasn't tested any other charge. The valence-band top is the perfect cell's highest level, moved by r²SCAN's step from its k-point to the true top, and the gap of 2.9 eV is DD-RSH-CAM's by our DFT code. DD-RSH-CAM's share of exact exchange falls from 100% at short range to 20% at long range, which is the inverse of the crystal's electronic permittivity, and is half way between at 0.4 Å.", "As the Fermi level rises through the gap, the defect's charge goes from 0 to −1. (0/−1) lies 0.94 eV above the valence-band top and 1.96 eV below the conduction-band bottom. No positive state was found to be stable in the gap (but no starting structure put a second hole into the first one's distortion).", "Counting from the valence-band top, the study from r²SCAN's energies, in HSE06's gap of 2.3 eV, has (0/−1) at 0.68 eV. That puts (0/−1) 1.64 eV below HSE06's conduction-band bottom. That study's energy at a charge of 0 isn't plain r²SCAN's, whose self-interaction tends to spread a carrier. The trapped hole's energy is taken from its orbital, as calculated in the same structure without that carrier.", "At a charge of −1, it has 4 N at 2.21 to 2.85 Å and 1 Mg at 2.69 Å, where Ca had 6 N at 2.47 to 2.72 Å (of which 2 N are now 3.03 Å away), and lies 0.4 Å off the site. At a charge of 0, with one unpaired electron and 67% of the atoms' spin on two N, it has 5 N at 2.25 to 2.79 Å, where Ca had 6 N at 2.47 to 2.72 Å (of which 1 N is now 2.91 Å away).", "With self-interaction taken out, the study in r²SCAN traps a hole 0.68 eV from the valence-band top, at a charge of 0. Methods can differ by half an eV or more on such a carrier, even on one structure.", "The remaining notes are on the crystal's structure and ground state.", "The crystal lies 47 meV per atom above another structure of this formula, one built by analogy with a form of CaMg₃SiN₄, in space group I4_1/a."]}, "run_times": {"this_property": ["Our DFT code, r²SCAN DFPT permittivity and Born charges with their ground state (9 atoms, 144 k-points, further k-points of its own for the field's response): 71 s on 16 vCPUs (Intel Xeon).", "Our DFT code, RPA@r²SCAN dielectric matrix at one q-point with its ground state (9 atoms, 3 k-points, 1,032 empty bands, 150 eV screening cutoff): 12 s on 16 vCPUs (Intel Xeon).", "Our DFT code, DD-RSH-CAM single point (9 atoms, 81 k-points): 19 s on 16 vCPUs (AMD EPYC).", "Our DFT code, DD-RSH-CAM's screened stand-in single point with band energies (9 atoms, 81 k-points, bands at 2 k-points): 63 s on 16 vCPUs (Intel Xeon).", "Our DFT code, r²SCAN single point (9 atoms, 81 k-points): 13 s on 4 vCPUs (Intel Xeon).", "Our DFT code, HSE06 single point with band energies (9 atoms, 81 k-points, bands at 2 k-points): 62 s on 16 vCPUs (Intel Xeon).", "Our DFT code, r²SCAN single point with band energies (9 atoms, 192 k-points, bands at 4 k-points): 18 s on 4 vCPUs (Intel Xeon).", "Our DFT code, r²SCAN DFPT Γ-point phonons, permittivity and Born charges with their ground state (9 atoms, 144 k-points, further k-points of its own for the field's response): 4.3 min on 4 vCPUs (Intel Xeon Platinum 8259CL).", "pydefect, finite-size charge corrections, 15 runs: 2 to 3 s each on 4 vCPUs, summing to 32 s.", "Its runs, timed or not, include those on the perfect crystal, and the semilocal search for the defect's structures."]}}